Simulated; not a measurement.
{"film": "borophosphosilicate glass with three B and two P to 14 Si", "guest": "Cr", "method": "Plane-wave PAW DFT in our DFT code, at Γ, in fixed periodic cells with one added atom of the guest. Many starts were proposed by a learned potential, and r²SCAN found every structure here, with a cutoff of 330 eV, coarse grids and a held total spin. Energies are single points at those structures, with a free spin and the program's search for lower electronic states, in r²SCAN, r²SCAN+rVV10 and PBEsol at 570 eV, and in HSE06 and DD-PBE0 at 510 eV. (The cutoffs are smooth, and the program's warnings quote their upper ends, 10% higher.) Another method may prefer another site, spin or path than r²SCAN's. DD-PBE0 is PBE0 with 1/ε∞ of exact exchange, here 0.46. A full shell with a wide gap was tested for a magnetic state only in r²SCAN. There is no spin–orbit coupling, and no thermal or zero-point term. A cell's highest filled and lowest empty Kohn–Sham levels are given where they lie at the guest, shifted for its images, which can put them outside the gap.", "cells": "The film is modelled by 5 periodic cells, with no surface, which were chosen from 12 for a low energy and a wide gap. Each was built from chosen groups, with no dangling bond, by Wooten, Winer and Weaire's bond switching on our own rough springs, at a chosen 2.18 g/cm³, so its chemistry is assumed, and a deposited film has more defects. The learned potential PET-MAD-S 1.6 then relaxed each, with or without a brief anneal, and kept whichever of 40 or more local disturbances lowered it, and r²SCAN+rVV10 relaxed it to zero stress. This record uses 2 of them.", "check_against_measurements": "We found no measured energy of solution or charge level to check these against. Ten ions' bonds in silica, two silicate glasses and As₂Se₃ were a mean of 3.7% from those in X-ray absorption, and mostly too long, which missed our mark of 3%. The measured ions have compensating charges nearby, which these lack, and six are in a glass of another composition.", "known_errors": "Cells scatter by a median 0.14 eV, and in 10 trials another seed's first search moved the stablest energy by a mean of 0.15 eV (each about 6% of a typical one), and at worst by 0.65 eV. In cells four times as large, 9 energies at charge +1 moved by a mean of 0.02 eV (about 1%), 16 at +2 by 0.10 eV (2%), and 10 at higher charges by 0.25 eV (5%), and at worst by 0.53 eV. About a tenth of charged sites have a potential that is centred away from the guest, and can be further off. VASP's r²SCAN, at the same structures, differed from 21 energies of solution by a mean of 0.04 eV (1.5%). A search twice as hard found a site over 0.1 eV lower for 16 of 81 charges, and ended that much higher for 3. Real films have rarer and deeper sites, and other defects, than a few small cells do, and their density may differ.", "film_alone": {"atoms_in_a_cell": {"Si": 28, "B": 6, "P": 4, "O": 75}, "density_g_per_cm3": 2.26, "r²SCAN_permittivity_at_Γ_as_a_median_of_three_cells": {"static": 3.95, "optical": 2.19}, "gap_at_Γ_eV": {"r²SCAN": 5.89, "r²SCAN+rVV10": 5.76, "PBEsol": 5.25, "HSE06": 7.01, "DD-PBE0": 9.91}}, "definitions": "An energy of solution is that of moving one atom from its own crystal (antiferromagnetic bcc Cr, relaxed in each semilocal method on a dense mesh), or from the vacuum, to the lowest site found in a cell. Any electrons go to or from the middle of that method's gap. A real contact sets another Fermi level, and each eV higher adds the charge × 1 eV, so a negative energy needn't mean that the metal dissolves. A charge is the whole cell's, and needn't be the guest's oxidation state. Its images are corrected by Kumagai and Oba's scheme. Charges from 0 to +3 were tried. A learned potential relaxed over 100 starts in a cell, in its voids and its bonds, and at each charge r²SCAN relaxed the lowest few and some others. The guest replaces no atom, so a slow reaction with the film could end lower. A charge has values only if r²SCAN leaves no loose electron, hole or spin in the film in at least half of the cells, though the film's own bonds may take up or give a pair of electrons. A level under 0 or over the gap lies in a band. Two of the film's atoms count as bonded up to 0.33 Å over their covalent radii's sum, unless both are Si, Ge, B or P and they share two or more N, O or C neighbours. A bond is listed as broken or made only if their distance also changes by over 0.5 Å, and a metal's contacts with metals, Si or Ge aren't listed.", "stablest_charge_at_mid-gap": {"r²SCAN": "+1", "r²SCAN+rVV10": "+1", "PBEsol": "+1", "HSE06": "+1", "DD-PBE0": "+2"}, "its_mean_energy_of_solution_eV": {"from_its_crystal": {"r²SCAN": 0.87, "r²SCAN+rVV10": 0.79, "PBEsol": 2.0}, "from_the_free_atom": {"r²SCAN": -2.62, "r²SCAN+rVV10": -2.96, "PBEsol": -2.75, "HSE06": -2.66, "DD-PBE0": -3.37}}, "references'_moments_μB": {"the_free_atom": 6.0, "an_atom_of_its_crystal": {"r²SCAN": 2.4, "r²SCAN+rVV10": 2.4, "PBEsol": 0.0}}, "mean_charge_levels_over_the_valence_edge_eV": {"r²SCAN": {"+3/+2": -0.27, "+2/+1": 2.21, "+1/0": 3.15}, "r²SCAN+rVV10": {"+3/+2": -0.21, "+2/+1": 2.2, "+1/0": 3.12}, "PBEsol": {"+3/+2": -0.13, "+2/+1": 1.87, "+1/0": 2.72}, "HSE06": {"+3/+2": 0.08, "+2/+1": 3.18, "+1/0": 4.12}, "DD-PBE0": {"+3/+2": 1.37, "+2/+1": 5.18, "+1/0": 6.06}}, "methods_agree_on": {"the_stablest_charge": false, "the_sign_from_its_crystal": true, "the_sign_from_the_free_atom": true}, "by_charge": {"+1": {"mean_from_its_crystal_eV": {"r²SCAN": 0.87, "r²SCAN+rVV10": 0.79, "PBEsol": 2.0}, "mean_from_the_free_atom_eV": {"r²SCAN": -2.62, "r²SCAN+rVV10": -2.96, "PBEsol": -2.75, "HSE06": -2.66, "DD-PBE0": -3.14}, "r²SCAN_lowest_sites": {"cell 1": {"charge_correction_in_that_eV": 0.42, "film's_bonds_changed": "none", "neighbours_Å": "O 2.02, O 2.04, O 2.59", "guest's_Bader_charge_e": 0.95, "cell's_moment_μB": 5.0, "guest's_Hirshfeld_moment_μB": 4.55, "highest_filled_level": {"over_the_film's_valence_edge_eV": 3.03, "share_on_the_guest": 0.8}}, "cell 2": {"from_its_crystal_eV": 1.12, "charge_correction_in_that_eV": 0.43, "film's_bonds_changed": "none", "neighbours_Å": "O 2.07, O 2.20, O 2.24", "guest's_Bader_charge_e": 0.95, "cell's_moment_μB": 5.0, "guest's_Hirshfeld_moment_μB": 4.51, "highest_filled_level": {"over_the_film's_valence_edge_eV": 3.31, "share_on_the_guest": 0.82}}}}, "+2": {"mean_from_its_crystal_eV": {"r²SCAN": 1.6, "r²SCAN+rVV10": 1.47, "PBEsol": 2.76}, "mean_from_the_free_atom_eV": {"r²SCAN": -1.89, "r²SCAN+rVV10": -2.28, "PBEsol": -1.99, "HSE06": -2.34, "DD-PBE0": -3.37}, "r²SCAN_lowest_sites": {"cell 1": {"charge_correction_in_that_eV": 1.64, "film's_bonds_changed": "none", "neighbours_Å": "O 1.95, O 1.95, O 2.21, O 2.54", "guest's_Bader_charge_e": 1.57, "cell's_moment_μB": 4.0, "guest's_Hirshfeld_moment_μB": 3.74, "highest_filled_level": {"over_the_film's_valence_edge_eV": -0.57, "share_on_the_guest": 0.89}, "lowest_empty_level": {"over_the_film's_valence_edge_eV": 1.24, "share_on_the_guest": 0.79}}, "cell 2": {"from_its_crystal_eV": 1.79, "charge_correction_in_that_eV": 1.68, "film's_bonds_changed": "none", "neighbours_Å": "O 1.96, O 1.97, O 2.10", "guest's_Bader_charge_e": 1.54, "cell's_moment_μB": 4.0, "guest's_Hirshfeld_moment_μB": 3.74, "highest_filled_level": {"over_the_film's_valence_edge_eV": -0.89, "share_on_the_guest": 0.9}, "lowest_empty_level": {"over_the_film's_valence_edge_eV": 1.16, "share_on_the_guest": 0.79}}}}, "+3": {"mean_from_its_crystal_eV": {"r²SCAN": 4.81, "r²SCAN+rVV10": 4.56, "PBEsol": 5.51}, "mean_from_the_free_atom_eV": {"r²SCAN": 1.32, "r²SCAN+rVV10": 0.81, "PBEsol": 0.77, "HSE06": 1.09, "DD-PBE0": 0.21}, "r²SCAN_lowest_sites": {"cell 1": {"charge_correction_in_that_eV": 3.47, "film's_bonds_changed": {"broken": {"Si–O": 1}, "made": {"Si–O": 1}}, "guest's_Bader_charge_e": 1.96, "cell's_moment_μB": 3.0, "guest's_Hirshfeld_moment_μB": 2.74, "lowest_empty_level": {"over_the_film's_valence_edge_eV": -0.33, "share_on_the_guest": 0.75}}, "cell 2": {"from_its_crystal_eV": 5.04, "charge_correction_in_that_eV": 3.57, "film's_bonds_changed": {"broken": {"Si–O": 2}, "made": {"Si–O": 2}}, "neighbours_Å": "O 1.83, O 1.86, O 1.97, O 2.07, O 2.15", "guest's_Bader_charge_e": 1.88, "cell's_moment_μB": 3.0, "guest's_Hirshfeld_moment_μB": 2.74, "highest_filled_level": {"over_the_film's_valence_edge_eV": -1.98, "share_on_the_guest": 0.58}, "lowest_empty_level": {"over_the_film's_valence_edge_eV": 0.52, "share_on_the_guest": 0.69}, "atoms_within_3.6_Å_of_the_guest_xyz": "O -1.53 0.80 0.62; O 0.99 0.96 -1.25; O 1.38 0.45 1.33; O -0.45 -1.68 1.13; O -1.51 -0.40 -1.48; Si -2.66 0.25 -0.41; O 0.62 -2.74 -1.06; P 1.26 2.45 -1.29; Si -0.35 -3.06 0.18; P 1.55 0.19 2.80; Si -0.71 -1.49 2.78; O 0.85 3.16 -0.01; O 0.13 -0.20 3.35; Si -1.27 -0.57 -3.13"}}}}, "run_times": ["the guest's starting places, by geometry alone, 2 runs: 13 to 16 s each on 4 vCPUs (AMD EPYC 9755).", "relaxations with a learned potential, and not DFT, 16 runs (114 atoms): 3 to 26 s each on one shared H100.", "relaxations at each charge, in r²SCAN at the searches' cutoff, in our DFT code, 2 runs (114 atoms): 341 to 351 s each on one H100.", "single points in r²SCAN, then r²SCAN+rVV10, then PBEsol, with the search for lower states, in our DFT code, 10 runs (113 to 114 atoms): 68 to 396 s each on 8 vCPUs (AMD EPYC, AMD EPYC 9755, Intel Xeon).", "single points in HSE06, then DD-PBE0, with the search for lower states, in our DFT code, 2 runs (113 atoms): 15 to 17 s each on one H200.", "single points in HSE06, then DD-PBE0, with the search for lower states, in our DFT code, 8 runs (114 atoms): 30 to 44 s each on one H100.", "relaxations of the film with the guest taken out, in r²SCAN at the searches' cutoff, in our DFT code, 2 runs (113 atoms): 500 to 583 s each on 4 vCPUs (AMD EPYC 9755).", "single points in r²SCAN, with the search for lower states, in our DFT code, 2 runs (113 atoms): 60 to 64 s each on 8 vCPUs (AMD EPYC 9755).", "the free atom in r²SCAN, in our DFT code (1 atoms): 26 s on 8 vCPUs (AMD EPYC).", "the free atom in r²SCAN+rVV10, in our DFT code (1 atoms): 35 s on 8 vCPUs (AMD EPYC).", "the free atom in PBEsol, in our DFT code (1 atoms): 19 s on 8 vCPUs (AMD EPYC).", "the free atom in HSE06, in our DFT code (1 atoms): 29 s on 8 vCPUs (AMD EPYC).", "the free atom in DD-PBE0, in our DFT code (1 atoms): 103 s on 8 vCPUs (AMD EPYC 9755).", "the guest's own crystal, relaxed in r²SCAN, in our DFT code (2 atoms): 11 s on 8 vCPUs (AMD EPYC).", "the guest's own crystal, relaxed in r²SCAN+rVV10, in our DFT code (2 atoms): 11 s on 8 vCPUs (AMD EPYC).", "the guest's own crystal, relaxed in PBEsol, in our DFT code (2 atoms): 16 s on 8 vCPUs (AMD EPYC)."]}